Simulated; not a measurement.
{"formula": "Sn4Se3S", "space_group": "Pmn2_1", "property": "effective masses", "method": {"name": "r²SCAN+rVV10 without spin–orbit coupling or phonons, as the bare bands' conductivity masses, averaged over each edge's carriers at 300 K", "program": "The DFT code and BoltzTraP2 26.3.1", "known_error": "In our tests against HSE06 with spin–orbit coupling, r²SCAN's mean masses were 8% off for the electrons of 12 semiconductors and 13% off for the holes of nine, which were mostly too light."}, "notes": ["A carrier's mass is the harmonic mean over directions.", "The distance to the next band is the least at one k-point, among the states within 0.1 eV of the edge.", "Spin–orbit coupling on its heavy atoms can change the masses markedly.", "Coordinates of k are in the reciprocal axes of the conventional cell."], "caution": "The crystal's structure or ground state is in some doubt; see the notes after the results.", "structure": {"cell": {"a": 11.904, "b": 6.055, "c": 6.002}, "sites": [["Sn", "2a", 0, 0.2354, 0], ["Sn", "2a", 0, 0.7714, 0.4816], ["Sn", "4b", 0.2455, 0.7644, 0.0001], ["Se", "2a", 0, 0.2334, 0.5262], ["Se", "4b", 0.2495, 0.7683, 0.5235], ["S", "2a", 0, 0.7989, 0.0332]], "relaxed_in": "r²SCAN+rVV10", "starting_structure": "a calculated one from the Alexandria database"}, "values": {"electron_mass_mₑ": 0.19, "electron_masses_by_direction_mₑ": {"along a": 0.13, "along c": 0.18, "along b": 0.53}, "electron_density_of_states_mass_mₑ": 0.74, "effective_density_of_conduction_states_at_300_K_per_cm3": 1.6e+19, "conduction_bottom_at": "near k = (0.17, 0.49, 0.43)", "distance_to_the_next_conduction_band_eV": 0.0, "hole_mass_mₑ": 0.27, "hole_masses_by_direction_mₑ": {"along a": 0.18, "along b": 0.32, "along c": 0.47}, "hole_density_of_states_mass_mₑ": 1.4, "effective_density_of_valence_states_at_300_K_per_cm3": 4e+19, "valence_top_at": "near k = (0.08, 0.5, 0.01)", "distance_to_the_next_valence_band_eV": 0.0}, "ground_state": {"method": "r²SCAN+rVV10", "program": "dft", "energy_above_hull_meV_per_atom": 56, "magnetic_order": "none"}, "notes_on_the_results": {"notes": ["The valence band comes within 0.02 eV of its top at a point near k = (0.17, 0.49, 0.43) too.", "The remaining notes are on the crystal's structure and ground state.", "Another structure of this formula, one from OQMD in space group Pm, lies 53 meV per atom below the crystal.", "In r²SCAN+rVV10, a gap as narrow as this crystal's is often half the real one, or less."]}, "run_times": {"this_property": ["r²SCAN+rVV10 single point with band energies, 6 runs (16 atoms, 75 k-points): from 25 s (bands at 36 k-points) to 90 s (bands at 320 k-points) on 16 vCPUs (Intel Xeon), summing to 6.2 min.", "r²SCAN+rVV10 single point with band energies (16 atoms, 75 k-points, bands at 1 k-point): 50 s on 4 vCPUs (Intel Xeon).", "BoltzTraP2, band interpolation and Boltzmann transport (16 atoms, 12 bands, 673 irreducible k-points): 14 s on 4 vCPUs (AMD EPYC).", "Together these used 1.7 vCPU-hours."]}}